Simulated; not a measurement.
{"material": "Pd₅Sb₂ with Ga on 4 of 12 Sb sites", "family": "alloyed compounds of solder joints and wire bonds", "design": {"compound": "Pd5Sb2", "pad_additive": "none", "pad_percent": 20, "solder_additive": "Ga", "solder_percent": 30}, "formula": "Pd15Sb4Ga2", "started_from": "a measured structure of the plain compound (Journal of the Less Common Metals, 1970; Crystallography Open Database 9012382)", "space_group_of_that_start": "P6_3cm", "method": "r²SCAN, at 0 K, with the cell and atoms relaxed and without spin–orbit coupling", "check_against_measurements": {"summary": "For plain compounds the change of volume passed its check against diffraction, where differences between two missed by 1.6 percentage points (root mean square, 106 crystals), or 2.1 for those of Fe and Co (19). So did an additive's effect on it in alloys without Fe or Co, missing by 0.8 in 10 series. The heat was compared with calorimetry on 52 crystals, and on 11 additions, whose effects it missed by 3.7 kJ for each mole of atoms, against a bar of 2.5, and the energy above rivals is unchecked.", "properties": {"change of volume": {"bar": "missed, with an error in an additive's effect of 1.01 percentage points in alloys with Fe or Co, the only ones that missed, against a bar of 1 and 1.7 for predicting no change", "least_change_taken_as_resolved": "2.2 percentage points"}, "heat of reaction": {"bar": "missed, with an error in a change of 11 kJ for each mole of atoms, against a bar of 8 and 27 for predicting no change", "least_change_taken_as_resolved": "11.1 kJ/mol of atoms"}}}, "warnings": "The compound is in the lowest of the ordered structures that were tried, which isn't always the one that is known, and it may form only when hot or under pressure. Most measured compounds of Cu, Ni, Fe and Co give out more heat than is calculated, so a positive heat needn't mean that one doesn't form. The rivals are the elements and a list of binary compounds, calculated in the same way, with no solid solutions or ternary compounds. Phonons aren't tested.", "volume_change_on_forming_from_the_solid_elements_percent": -12.0, "heat_of_formation_kJ_per_mole_of_atoms": -47.26, "energy_above_its_rivals_kJ_per_mole_of_atoms": 2.15, "rivals_lowest_mixture_by_shares_of_the_atoms": {"Pd20Sb7": 0.321, "Pd2Ga": 0.286, "Pd8Sb3": 0.393}, "largest_move_of_an_atom_on_relaxing_angstrom": 0.42, "largest_strain_of_the_cells_shape_percent": 0.0, "passes_the_test_of_stability": true, "test_of_stability": "On relaxing, no atom moves by over 0.6 Å and the cell's shape strains by at most 12%. The crystal also lies at most 5 kJ for each mole of atoms above its rivals, or, if the compound without additives already lies above its own rivals, at most 5 kJ more than that.", "volume_cubic_angstrom_per_atom": 16.285, "density_g_per_cm3": 10.793, "structure_before_relaxing": {"cell_angstrom": [[7.5722, 0.0, 0.0], [-3.7861, 6.5577, 0.0], [0.0, 0.0, 13.8014]], "symbols": ["Pd", "Pd", "Pd", "Pd", "Pd", "Pd", "Pd", "Pd", "Pd", "Pd", "Pd", "Pd", "Pd", "Pd", "Pd", "Pd", "Pd", "Pd", "Pd", "Pd", "Pd", "Pd", "Pd", "Pd", "Pd", "Pd", "Pd", "Pd", "Pd", "Pd", "Ga", "Sb", "Sb", "Ga", "Sb", "Sb", "Ga", "Sb", "Ga", "Sb", "Sb", "Sb"], "fractional_positions": [[0.0, 0.0, 0.0], [0.0, 0.0, 0.5], [0.33333, 0.66667, 0.142], [0.66667, 0.33333, 0.642], [0.66667, 0.33333, 0.142], [0.33333, 0.66667, 0.642], [0.259, 0.0, 0.164], [0.259, 0.259, 0.664], [0.0, 0.259, 0.164], [0.741, 0.0, 0.664], [0.741, 0.741, 0.164], [0.0, 0.741, 0.664], [0.306, 0.0, 0.369], [0.306, 0.306, 0.869], [-0.0, 0.306, 0.369], [0.694, 0.0, 0.869], [0.694, 0.694, 0.369], [0.0, 0.694, 0.869], [0.37, 0.0, 0.761], [0.37, 0.37, 0.261], [0.0, 0.37, 0.761], [0.63, 0.0, 0.261], [0.63, 0.63, 0.761], [-0.0, 0.63, 0.261], [0.376, 0.0, 0.974], [0.376, 0.376, 0.474], [0.0, 0.376, 0.974], [0.624, 0.0, 0.474], [0.624, 0.624, 0.974], [-0.0, 0.624, 0.474], [0.0, 0.0, 0.284], [0.0, 0.0, 0.784], [0.33333, 0.66667, 0.337], [0.66667, 0.33333, 0.837], [0.66667, 0.33333, 0.337], [0.33333, 0.66667, 0.837], [0.339, 0.0, 0.567], [0.339, 0.339, 0.067], [-0.0, 0.339, 0.567], [0.661, 0.0, 0.067], [0.661, 0.661, 0.567], [-0.0, 0.661, 0.067]]}, "structure_after_relaxing": {"cell_angstrom": [[7.5666, -0.0001, 0.0], [-3.7834, 6.5537, -0.0008], [0.0001, -0.0015, 13.7932]], "symbols": ["Pd", "Pd", "Pd", "Pd", "Pd", "Pd", "Pd", "Pd", "Pd", "Pd", "Pd", "Pd", "Pd", "Pd", "Pd", "Pd", "Pd", "Pd", "Pd", "Pd", "Pd", "Pd", "Pd", "Pd", "Pd", "Pd", "Pd", "Pd", "Pd", "Pd", "Ga", "Sb", "Sb", "Ga", "Sb", "Sb", "Ga", "Sb", "Ga", "Sb", "Sb", "Sb"], "fractional_positions": [[0.00046, 0.00026, -0.00474], [0.00323, 0.00239, 0.49883], [0.33267, 0.66606, 0.1403], [0.66768, 0.32929, 0.61162], [0.66599, 0.33303, 0.1507], [0.33009, 0.6658, 0.62336], [0.25373, -0.00121, 0.16598], [0.26541, 0.25822, 0.665], [-0.00042, 0.25479, 0.16617], [0.7393, 0.01023, 0.66799], [0.74644, 0.74731, 0.16531], [-0.00135, 0.73169, 0.66845], [0.29675, 0.00265, 0.37555], [0.33724, 0.28858, 0.87343], [-0.00547, 0.29295, 0.3759], [0.71258, 0.0487, 0.87382], [0.70475, 0.70292, 0.37156], [-0.04861, 0.66325, 0.87443], [0.38394, -0.00329, 0.75021], [0.36841, 0.36993, 0.26674], [0.00494, 0.3864, 0.7508], [0.62698, -0.00236, 0.26715], [0.61387, 0.61935, 0.7555], [-0.00055, 0.6294, 0.26776], [0.34106, -0.05893, 0.96747], [0.36647, 0.37904, 0.4752], [0.06072, 0.40071, 0.96764], [0.61548, 0.00035, 0.47913], [0.59719, 0.66055, 0.96816], [0.0266, 0.62797, 0.47997], [0.00153, 0.00188, 0.29092], [0.00237, 0.00163, 0.79523], [0.33063, 0.66568, 0.34907], [0.6676, 0.33272, 0.80715], [0.66531, 0.33112, 0.35465], [0.33064, 0.66762, 0.83852], [0.31656, -0.00597, 0.56539], [0.34425, 0.33429, 0.06767], [0.00533, 0.32104, 0.56554], [0.66506, 0.01026, 0.06776], [0.67518, 0.67881, 0.5648], [-0.01007, 0.65486, 0.06796]]}, "additives_sites": "One ordered arrangement, the lowest that the learned potential PET-MAD found on relaxing candidates. It also gave the starting volume.", "unused_percentage": "Where the design's additive is \"none\", nothing is added, and the percentage beside it has no effect.", "run_times": ["search of arrangements with the learned potential PET-MAD (42 atoms): 124 s on 16 vCPUs (AMD EPYC).", "r²SCAN relaxation of the cell (42 atoms): 2,590 s on 16 vCPUs (AMD EPYC).", "r²SCAN relaxation of the cell (42 atoms): 1,465 s on 60 vCPUs (AMD EPYC).", "r²SCAN bands in the DFT code (42 atoms): 175 s on 60 vCPUs (AMD EPYC)."]}